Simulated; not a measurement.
{"fragment": "CH3", "formula": "CH3", "covered_by": "PF3*, 7 in the cell, or 4.4 a nm²", "face": "IrSi(011)", "about": "Part of a network of reactions for the thermal atomic layer deposition of IrSi on itself. The slab was cut from the crystal at rev-vdW-DF2's lattice (a = 5.556, b = 3.295, c = 6.265 Å), and is 7.4 Å thick, with its lowest 50% of atoms held and Si outermost. In rev-vdW-DF2 it had the lowest surface energy, by only 1 to 3%, of 38 endings of 9 low-index faces that aren't polar, each in its smallest cell, at chemical potentials midway between those of the film's equilibria with its two neighbouring solids. In rev-vdW-DF2's tests of this slab with Cl, CO and an adatom, a finer k-mesh than the energies' moved an energy of adsorption by up to 0.03 eV (1.6%), and more held layers by 0.07 eV (4.1%), where the percentages are of those energies' mean size.", "method": "Plane-wave PAW DFT in our DFT code. rev-vdW-DF2 made the structures and vibrations, from starts that learned potentials proposed, and r²SCAN+rVV10, optB88-vdW and RPBE are single points on those structures. optB88-vdW is close kin to rev-vdW-DF2, so their agreement shows little. RPBE has no dispersion, so it binds large fragments too weakly, to the slab and to each other. A star marks what is adsorbed. Energies are electronic, with no zero-point energy unless they say so. PET-MAD ran with D3 dispersion. The slab is Ir48Si48, with its lowest 48 atoms held, in a cell of 1.57 nm² by 22.5 Å, with a dipole correction. Its k-mesh is 2×2 shifted for structures and 2×2 shifted for energies, which are extrapolated from a Gaussian smearing of 0.2 eV. Each energy had a search for lower electronic states. rev-vdW-DF2's also tested for a magnet, and the other methods have spin only where it found one. In a bond or a structure the slab's atoms are marked (s) and the layer's (l), and z is from the slab's highest atom under the layer alone. Atoms count as bonded within 1.22 times the sum of their covalent radii plus 0.1 Å, and hollows of different stacking aren't told apart. Wavenumbers are with the slab held still, so by the reduced mass the stretch of a bond to one of its atoms is too low, by up to about half where that atom is much the lighter. The layer is held still too, so the stretch of a heavy atom's bond to one of its light atoms can be several times too low. The layer's copies are spectators, and whatever the equation names is added to them. Every structure has that same count, which stay whole on the slab but are arranged anew, and its energy is taken against the layer alone, as its own search arranged it, which needn't be the lowest way. What is added can squeeze the spectators into the rest of a small cell, which can cost more than on a wide face at this coverage. Only a metal atom that is added, bare or in a complex, may bond to spectators, and not if one of its ligands is their like. Any other bond to one counts as another species, and so as another step. Whether such a layer would form, or last at a process's temperature, isn't tested here.", "the_layer_alone_in_rev-vdW-DF2": {"copies_by_their_bonds": {"P to 1 Ir": 7}}, "known_errors": ["Against 9 binding energies of H, O and small molecules on Ru, Rh and Ir, derived from measurements, the mean absolute error was 0.33 eV (29% of the mean size) in rev-vdW-DF2, 0.49 (43%) in r²SCAN+rVV10, 0.33 (29%) in optB88-vdW and 0.29 (25%) in RPBE. In rev-vdW-DF2, all of them were too strong. RPBE's error is mostly that of NH₃ and two alkanes, which it binds too weakly or not at all. In rev-vdW-DF2, 7 differences between them of over 0.2 eV (0.61 on average) were 25% off, and 100% had the right sign. So rev-vdW-DF2 missed our pass mark (0.2 eV and 25%, with differences under 50% off and 85% right in sign). Trends between faces are barely tested. No measured case had a halogen, a precursor or a large ligand, or was on Mo or a compound.", "That check is of clean faces. Among spectators only two values were checked, water's binding among O on Ru and CO's barrier to burning among O on Rh (with 0.44 of a layer, against the measured 0.5), and the mean absolute error was 0.18 eV (20% of the mean size) in rev-vdW-DF2, 0.33 (37%) in r²SCAN+rVV10, 0.18 (21%) in optB88-vdW and 0.27 (30%) in RPBE. These are too few for a pass.", "A lower arrangement may exist. A fragment that is no step's reactant has seldom had such a start.", "Of 161 random states and tops on covered faces, a search twice as long from another seed found one lower by over 0.1 eV for 29 (18%), by 1.12 eV at most, and only a higher one for 25. It found one for 1 of the 2 that had none.", "In 14 random cases with no spin in the narrower cells, VASP's r²SCAN+rVV10 gave the saddles' heights over their two ends within 0.008 eV of this program's on average (1.0% of their mean size), and 0.04 eV at worst."], "search": "The learned potential PET-MAD relaxed 64 starts, and then 32 changes to the lowest. Some were set aside, as a spectator broke up (14 starts). Another learned potential relaxed the lowest again. DFT relaxed 3 of the proposed structures.", "reaction": "CH3(g) → CH3*", "its_energy_eV": {"covered": {"rev-vdW-DF2": -2.45, "r²SCAN+rVV10": -2.49, "optB88-vdW": -2.44, "RPBE": -1.71, "range": "0.78 eV, 34% of their mean size (0.05 eV without RPBE)", "signs": "agree"}, "clean": {"rev-vdW-DF2": -2.7, "r²SCAN+rVV10": -2.71, "optB88-vdW": -2.66, "RPBE": -2.3}}, "rise_from_the_clean_face_eV": {"rev-vdW-DF2": 0.25, "r²SCAN+rVV10": 0.22, "optB88-vdW": 0.22, "RPBE": 0.59, "range": "0.37 eV, 116% of their mean size (0.03 eV without RPBE)", "signs": "agree"}, "in_rev-vdW-DF2": {"bonded": "C to 1 Si", "bonded_on_the_clean_face": "C to 1 Si", "bonds_to_the_slab_Å": {"C1–Si(s)": [1.89]}, "own_bonds_Å": {"C1–H2": 1.1, "C1–H3": 1.1, "C1–H4": 1.09}, "bader_charge_e": -0.59, "bader_charges_e": {"C1": -0.7, "H2": 0.02, "H3": 0.03, "H4": 0.06}, "work_function_eV": {"the_layer_alone": 5.32, "with_it": 5.29}, "to_the_nearest_spectators_Å": ["H4–F(l) 2.26", "H3–F(l) 2.58", "H4–F(l) 2.64"], "structure_Å": "C1 0.00 0.00 2.13; H2 -0.33 -0.91 2.65; H3 1.10 0.04 2.16; H4 -0.39 0.88 2.65; Si(s) -0.47 -0.01 0.29; F(l) -1.89 2.55 2.91; F(l) 2.05 -2.35 2.45; F(l) 0.83 3.22 2.61"}, "run_times": ["a search for a fragment's layers with the learned potential PET-MAD (144 atoms): 4,819 s on 16 vCPUs (AMD EPYC).", "anneals by molecular dynamics, and relaxations with a learned potential, and not DFT (124 atoms): 102 s on one shared H100.", "relaxations with a learned potential, and not DFT, 2 runs (124 to 128 atoms): 1 to 2 s each on one shared H100.", "rev-vdW-DF2 relaxation of a slab in our DFT code, 8 runs (124 to 128 atoms): 112 to 393 s each on 16 vCPUs (AMD EPYC).", "rev-vdW-DF2 single point on a slab in our DFT code, with a search for lower electronic states, 4 runs (124 to 128 atoms): 106 to 531 s each on 16 vCPUs (AMD EPYC, Intel Xeon).", "a search for a fragment's poses with the learned potential PET-MAD (100 atoms): 316 s on 16 vCPUs (AMD EPYC).", "a search for a fragment's poses among spectators with the learned potential PET-MAD (128 atoms): 606 s on 16 vCPUs (Intel Xeon).", "r²SCAN+rVV10 single point on a slab in our DFT code, with a search for lower electronic states, 2 runs (124 to 128 atoms): 261 to 358 s each on 16 vCPUs (Intel Xeon).", "optB88-vdW single point on a slab in our DFT code, with a search for lower electronic states, 2 runs (124 to 128 atoms): 37 to 55 s each on 16 vCPUs (AMD EPYC).", "RPBE single point on a slab in our DFT code, with a search for lower electronic states, 2 runs (124 to 128 atoms): 35 to 51 s each on 16 vCPUs (AMD EPYC, Intel Xeon).", "rev-vdW-DF2 force constants of an adsorbate by finite differences in our DFT code (128 atoms): 775 s on 16 vCPUs (Intel Xeon)."]}